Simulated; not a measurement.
{"formula": "Y2Cu4GaAl3", "space_group": "P-4m2", "property": "optical response and colour of a metal", "method": {"name": "r²SCAN", "program": "dft", "known_error": "In our tests on 21 metals, its reflectance near 633 nm missed the measured one by 4 percentage points in the median, but by 19 to 28 in copper, TiN and AuAl₂, and in an earlier test by 38 in VN."}, "notes": ["The spectrum is that of independent particles, without local fields or spin–orbit coupling. The free electrons' damping isn't calculated, but taken as 0.1 eV. The transitions between bands are smeared by 0.1 eV, and their lifetimes, which would smooth peaks and dips, are left out.", "A reflectance is a flat surface's at normal incidence, and the colour is that of its mirror reflection in daylight. They and ε are means over polarisations. The film is free-standing and has that mean ε, and the sunlight is AM1.5G. The sphere is far smaller than the wavelength, and a value for a range is a mean over photon energy. The dip is the lowest clear local minimum from 390 to 750 nm, and its place is only rough.", "r²SCAN puts the filled d bands of Cu too high, so any transitions from them begin too low, in a true metal by some tenths of an eV.", "The lowest plasmon is taken as the first energy at which ε₁ rises through zero with an ε₂ under 2, or under 5 if that zero is sharp. The strongest peak of energy loss can lie far higher. Over 8 eV ε₁ often grazes zero, so the plasmon can be many eV wide, and another zero could have counted. Its energy hasn't been tested against measurement."], "values": {"unscreened_plasma_energy_of_free_electrons_eV": 5.71, "least_unscreened_plasma_energy_over_polarisations_eV": 5.06, "polarisation_of_plasmon_and_onset": "across c", "lowest_plasmon_eV": 14.16, "interband_onset_eV": null, "reflectance_percent": {"450 nm": 43, "550 nm": 38, "633 nm": 68, "650 nm": 70}, "permittivity_at_633_nm": {"ε1": -8.1, "ε2": 6.9}, "dip_in_reflectance": {"wavelength_nm": 530, "reflectance_percent": 35}, "interband_ε2": {"0.5 eV": 64, "0.75 eV": 37, "1 eV": 28, "1.25 eV": 18, "1.5 eV": 16, "2 eV": 6.2, "3 eV": 10, "5 eV": 8.4}, "plasmonic_quality_−ε1/ε2_at_633_nm": 1.2, "colour_CIELAB": {"L*": 73, "a*": 20, "b*": 5, "C*": 21}, "sunlight_absorbed_by_an_opaque_piece_percent": 34, "daylight_through_a_10_nm_film_percent": 51, "width_of_hyperbolic_range_eV": 0.0, "absorption_of_a_small_sphere_in_water_um2_per_um3": {"400 to 700 nm": 25, "700 to 1350 nm": 4.3}, "mean_interband_ε2_from_800_to_2500_nm": 29}, "structure": {"cell": {"a": 4.112, "c": 10.056}, "sites": [["Y", "2g", 0, 0.5, 0.2486], ["Cu", "1a", 0, 0, 0], ["Cu", "1b", 0.5, 0.5, 0], ["Cu", "2g", 0, 0.5, 0.6346], ["Ga", "1c", 0.5, 0.5, 0.5], ["Al", "1d", 0, 0, 0.5], ["Al", "2g", 0, 0.5, 0.8727]], "relaxed_in": "r²SCAN", "starting_structure": "a calculated one from the Alexandria database"}, "ground_state": {"method": "r²SCAN", "program": "dft", "energy_above_hull_meV_per_atom": 60, "magnetic_order": "none"}, "notes_on_the_results": {"notes": ["The free electrons' plasma energy is 5.71 eV (6.0 across c and 5.1 along c). The plasmon is given for light polarised across c, where the crystal conducts best. That polarisation's ε₁ first rises through zero at 2.26 eV, but with an ε₂ of 6.5 that is too damped to count as a plasmon. The lowest zero that is sharp, or has little loss, is the plasmon at 14.16 eV.", "Up to 8 eV, the mean ε₂ of the transitions between bands has a local peak of 13 at 3.7 eV. For light polarised across c, the ε₂ of the transitions between bands is already over 1 at 0.3 eV, the lowest energy that is looked at, so no onset is given. A clear window, in which it stays under 1 just above the plasmon, is looked for only where the plasmon lies under 5 eV.", "Between 0.5 and 5 eV, a small sphere of it in water absorbs with its most prominent peak at 2.16 eV, where its cross-section for each volume is 41 μm² per μm³ and ε is −3.7 + 5.2i for the polarisation that absorbs most. By 5 eV that cross-section has risen further, to 63. The sphere's plasmon needs ε₁ near −3.5 and a small ε₂.", "From 2.62 eV to 3.08 eV, ε₁ is negative for one polarisation and positive for another, and that is the widest of several such stretches. But to count as hyperbolic it has to be larger in size than ε₂ in both, and no such range is 0.05 eV wide. Within that stretch it comes nearest at 2.80 eV, where ε is −1.5 + 11i across c and 4.2 + 8.8i along c."]}, "run_times": {"this_property": ["r²SCAN single point with independent-particle optics (10 atoms, 384 k-points, 192-point k-mesh for the optics, 124 bands, k·p interpolation between the k-points): 85 s on 4 vCPUs (AMD EPYC)."]}}